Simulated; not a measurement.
{"formula": "MnPd6Cu", "space_group": "P4/mmm", "property": "orbital make-up of the electronic states", "method": {"name": "r²SCAN, with Löwdin's projections of the states", "program": "our DFT code", "known_error": "In our tests on 61 crystals, our DFT code and VASP agreed within 0.05 eV on a centre and 1 point on a share nine times in ten, but another choice of orbitals often changes a share by 10 to 60% of itself, and typically moves a centre by 0.1 eV, or by 0.3 for an early metal's d and 0.7 for a metal's p."}, "notes": ["Our DFT code projects the states on free atoms' orbitals, made orthogonal by Löwdin's method, and our own script averages over energy, so counts and shares are approximate.", "A shell's centre is the mean energy of the middle 80% of its filled states, over all its element's atoms, and its marks are the means around their 10% and 90% points. Its count includes its share of the bonds, so a formally empty shell has one too.", "Energies are from the Fermi level, and states are counted down to −12 eV. A shell may have gaps between its marks, so its centre is a mean and needn't be a level. Weight in a distant band can pull a mark far out, and the centre too.", "Densities of states are of both spins, and are converged to about 5%, except beside narrow peaks and in dips. Those at the Fermi level are averaged over about 0.1 eV, so beside a steep edge they take in its tail.", "The rest of the states lies in shells that aren't named, such as most elements' outer s, or in no orbital, as between the atoms. Most metals' empty p shells aren't projected on, so their neighbours' counts and shares take in part of that weight.", "The remaining notes are on the crystal's structure and ground state.", "r²SCAN can give a metal moments that are too large, or that the real one lacks, and can choose the wrong order."], "structure": {"cell": {"a": 3.871, "c": 7.746}, "sites": [["Mn", "1a", 0, 0, 0], ["Pd", "1c", 0.5, 0.5, 0], ["Pd", "1d", 0.5, 0.5, 0.5], ["Pd", "4i", 0, 0.5, 0.2534], ["Cu", "1b", 0, 0, 0.5]], "relaxed_in": "r²SCAN", "starting_structure": "a calculated one from the Alexandria database"}, "values": {"filled_shells": {"Mn 3d": {"electrons_per_atom": 5.4, "centre_eV": -2.94, "lower_mark_eV": -4.7, "upper_mark_eV": -1.1}, "Pd 4d": {"electrons_per_atom": 9.3, "centre_eV": -2.68, "lower_mark_eV": -4.7, "upper_mark_eV": -0.7}, "Cu 3d": {"electrons_per_atom": 9.8, "centre_eV": -2.07, "lower_mark_eV": -3.7, "upper_mark_eV": -0.9}}, "states_at_the_fermi_level_per_eV_per_atom": 0.93, "mean_states_per_eV_per_atom_in_ranges_from_the_fermi_level": {"−1.5 to 0 eV": 1.63, "−0.3 to 0 eV": 1.02, "0 to 0.3 eV": 0.75, "0 to 1.5 eV": 0.37}, "shares_at_the_fermi_level_percent": {"Pd 4d": 83, "Cu 3d": 2, "Mn 3d": 2, "the rest": 12}, "states_at_the_fermi_level_per_eV_per_atom_of_its_element": {"Mn 3d": 0.15, "Pd 4d": 1.04, "Cu 3d": 0.19}}, "ground_state": {"method": "r²SCAN", "program": "our DFT code", "energy_above_hull_meV_per_atom": 15, "magnetic_order": "antiferromagnetic"}, "notes_on_the_results": {"notes": ["Within 1.5 eV of the Fermi level the density of states, per eV and atom and averaged over about 0.1 eV, is highest (2.46) at −0.80 eV. Within 1.5 eV of the Fermi level it is lowest (0.19) at the upper end of that range."]}, "run_times": {"this_property": ["Our DFT code, r²SCAN single point with density of states (16 atoms, 243 k-points, 1,445-point k-mesh for the density of states, spin-polarised): 32 s on 16 vCPUs (AMD EPYC)."]}}